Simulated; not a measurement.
{"material": "amorphous Al₇₀Mg₂₄Y₆ oxide", "nominal_atomic_percent": {"Al": 29.41, "Mg": 10.08, "O": 57.98, "Y": 2.52}, "how_its_cells_were_made": "The learned potential PET-MAD-S 1.6 cooled 6 melts of about 100 atoms (starting temperature 3100 to 3400 K) at 68 to 74 K/ps, with its pressure corrected to DFT's, to 45% of their starting temperature, and then to 300 K in a few ps. VASP, in r²SCAN+rVV10 without spin, then relaxed each glass's atoms and volume at 0 K. Springs kept the hot anions from pairing. So fast a quench leaves more disorder than a real glass has, and the composition may really crystallise or unmix.", "cell": "Number 3 of 6. One cell's values scatter about the glass's.", "atoms_in_the_cell": {"Al": 29, "Mg": 10, "O": 58, "Y": 3}, "structure": {"method": "A learned potential's quench, last relaxed in r²SCAN+rVV10 by our DFT code.", "cubic_cell_side_angstrom": 10.411, "positions_angstrom": {"Al": [[7.9, 1.86, 9.46], [0.99, 10.01, 5.97], [2.37, 7.96, 0.74], [5.02, 8.62, 8.69], [0.71, 1.92, 9.09], [9.99, 8.42, 1.71], [1.23, 3.57, 1.04], [4.67, 1.17, 9.28], [4.07, 6.28, 7.51], [5.25, 9.8, 1.17], [9.21, 10.16, 4.04], [6.42, 4.62, 3.37], [5.94, 7.22, 5.1], [3.59, 4.98, 4.89], [4.67, 9.91, 6.11], [7.32, 7.12, 7.92], [1.8, 6.83, 8.79], [7.57, 4.54, 6.37], [0.7, 4.7, 3.91], [3.0, 3.77, 7.81], [0.97, 2.09, 4.13], [9.4, 5.56, 1.64], [9.87, 1.04, 1.38], [3.79, 5.05, 0.1], [2.43, 9.5, 8.24], [6.05, 2.11, 7.11], [7.45, 3.21, 1.23], [10.02, 7.63, 7.14], [6.32, 9.6, 3.67]], "Mg": [[3.11, 1.71, 5.96], [8.5, 7.05, 4.41], [0.49, 4.95, 6.75], [6.18, 4.79, 9.11], [9.3, 4.98, 9.13], [7.74, 9.87, 6.53], [10.31, 9.59, 9.18], [0.84, 7.37, 4.06], [6.94, 2.03, 4.46], [9.55, 2.25, 6.57]], "O": [[7.63, 1.61, 6.35], [9.57, 10.07, 5.74], [0.11, 6.41, 8.36], [6.4, 1.28, 8.71], [9.42, 1.53, 8.63], [5.14, 1.21, 5.77], [1.41, 0.44, 8.73], [4.62, 4.32, 3.63], [3.96, 10.02, 9.0], [6.44, 8.81, 2.14], [8.55, 8.42, 7.8], [5.92, 8.77, 10.17], [6.57, 6.39, 3.63], [2.97, 10.14, 6.53], [4.78, 8.81, 4.68], [0.66, 2.0, 0.47], [3.33, 7.83, 8.11], [1.03, 1.38, 5.82], [10.22, 1.0, 3.15], [4.16, 4.8, 8.77], [8.31, 1.68, 0.86], [5.85, 9.27, 7.22], [1.06, 3.41, 2.77], [5.4, 5.33, 0.63], [9.03, 7.14, 1.02], [10.35, 4.66, 0.49], [2.08, 5.7, 4.3], [2.97, 3.67, 0.8], [9.88, 9.85, 0.71], [9.08, 4.19, 7.25], [7.36, 3.96, 4.74], [7.19, 8.56, 4.97], [1.47, 9.09, 4.6], [7.85, 4.79, 1.92], [4.02, 2.24, 8.05], [10.0, 5.86, 3.24], [1.5, 8.44, 9.69], [3.67, 8.92, 1.36], [4.55, 6.23, 5.78], [2.61, 6.35, 10.41], [1.27, 7.98, 2.08], [4.87, 1.13, 0.58], [0.23, 3.57, 5.13], [7.62, 0.4, 3.77], [9.42, 8.56, 3.35], [6.27, 3.85, 7.31], [6.38, 2.89, 2.57], [1.33, 3.37, 8.35], [2.34, 5.64, 7.46], [7.3, 6.34, 6.29], [7.46, 3.51, 9.9], [7.71, 6.1, 9.27], [0.85, 8.85, 7.35], [10.1, 6.75, 5.66], [3.19, 3.67, 6.02], [5.59, 6.92, 8.25], [2.66, 1.47, 3.77], [5.01, 0.29, 2.93]], "Y": [[6.78, 7.04, 0.94], [4.22, 2.39, 2.38], [3.06, 9.66, 3.36]]}}, "density": {"method": "The volume that VASP's r²SCAN+rVV10 gave after the learned potential's quench.", "known_error": "It was 4% from the measured density (root mean square) in 45 oxide glasses and dense films.", "g_per_cm3": 3.27}, "thermal_conductivity": {"method": "Calculated by the harmonic theory of Allen and Feldman, in r²SCAN+rVV10 without spin, by our plane-wave PAW DFT code. That relaxed the cell's atoms again at its volume, to 0.003 eV/Å, and found its force constants by perturbation theory, at 500 eV and Γ. They were interpolated to 4×4×4 wavevectors, with the long-ranged forces of the Born charges. A mode's diffusivity sums its couplings to the others by the heat flux, and we gave that sum's delta function a Gaussian's standard deviation of 1.4 meV, which is four spacings of the lower half of the modes. The modes have Bose–Einstein statistics, and the structure is frozen at every temperature. Anharmonicity, the long free paths of sound waves, any electrons' heat and a film's interfaces are left out.", "known_error": "It usually reads low, and it failed its check on films. For about 55 bulk oxide glasses at room temperature, it gave a median 0.8 of the measured value, and 0.65 to 1.1 for eight in ten. About a quarter of those were measured as diffusivities, which we multiplied by our own heat capacities. For 19 oxide and nitride films the median was 0.8 too, but that range was 0.5 to 1.6, and it predicted the changes between one laboratory's films no better than assuming none. In–Zn and In–Ga–Zn oxides read 0.45 to 0.75, and no oxide of Hf or Zr could be checked. Other temperatures are nearly unchecked, and the cold values can be much lower still, as Si₃N₄'s was at 100 K.", "at_300_k_w_per_m_k": 1.32, "along_x_y_and_z_at_300_k_w_per_m_k": [1.29, 1.4, 1.27], "by_temperature_w_per_m_k": {"100 K": 0.529, "150 K": 0.825, "200 K": 1.04, "250 K": 1.2, "300 K": 1.32, "400 K": 1.47, "500 K": 1.55, "600 K": 1.6}}, "dielectric_response": {"method": "Perturbation theory in r²SCAN+rVV10 by our DFT code, on a shifted 2×2×2 mesh, with the ions' part from the harmonic modes at Γ. One soft mode can dominate that part in a cell.", "known_error": "These weren't themselves checked against measurements. In 356 oxide cells both constants were a median 2% above those of a method in VASP, whose static constant erred by about 25% against measured oxides. That one was 1.6 to 1.8 times too high for five of nine films with much La or Zr, and only 0.4 to 0.6 of the four highest measured constants, those of Nb₂O₅, SrTa₂O₆, LaLuO₃ and a bismuth borate.", "electronic_dielectric_constant": 2.87, "static_dielectric_constant": 9.78, "mean_born_charges_e": {"Al": 2.67, "Mg": 2.07, "O": -1.87, "Y": 3.5}}, "run_times": ["r²SCAN+rVV10 relaxation, perturbation theory with a field and Allen–Feldman sums in our DFT code (100 atoms): 427 s on 16 vCPUs (AMD EPYC)."]}